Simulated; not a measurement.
{"formula": "SrZnPBr", "space_group": "R-3m", "property": "Bader charges", "method": {"name": "r²SCAN+rVV10, with Bader's analysis of the density", "program": "our DFT code", "known_error": "In our tests on over 100 crystals, our DFT code's and VASP's mean charges of an element differed by 0.01 e in the median, and by about 0.3 e at most, in perchlorates, where our DFT code's match a calculation with all the electrons."}, "notes": ["A Bader charge is not an oxidation state: in a salt it's usually smaller, and in an alloy it also counts how the atoms share the space.", "Our own script averages the atoms' charges, and gives any maximum of the density on a bond between two like atoms of a non-metal or metalloid to those atoms.", "The remaining notes are on the crystal's structure and ground state.", "The gap in r²SCAN+rVV10 is typically 20 to 30% too narrow, by our tests."], "values": {"mean_charges_e": {"Sr": 1.49, "Zn": 0.63, "P": -1.35, "Br": -0.77}, "mean_basin_volumes_Å3": {"Sr": 18.4, "Zn": 14.8, "P": 28.5, "Br": 40.2}}, "structure": {"cell": {"a": 4.161, "c": 40.978}, "sites": [["Sr", "6c", 0, 0, 0.0855], ["Zn", "6c", 0, 0, 0.3112], ["P", "6c", 0, 0, 0.3718], ["Br", "6c", 0, 0, 0.2047]], "relaxed_in": "r²SCAN+rVV10", "starting_structure": "a calculated one from the Alexandria database"}, "ground_state": {"method": "r²SCAN+rVV10", "program": "our DFT code", "energy_above_hull_meV_per_atom": 59, "magnetic_order": "none"}, "run_times": {"this_property": ["Our DFT code, r²SCAN+rVV10 single point with Bader charges (8 atoms, 196 k-points): 20 s on 4 vCPUs (Intel Xeon)."]}}